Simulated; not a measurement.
{"material": "amorphous SiO₂/largely crystalline HfO₂ with an oxide layer of 75% Al and 25% La", "family": "dipole layers between amorphous silica and largely crystalline hafnia", "design": {"dopant": "Al", "codopant": "La", "share": 25}, "added_cations_1e14_per_cm2": {"Al": 5.44, "La": 1.81}, "method": "Learned potentials made this structure. NEP89 quenched the two films, and PET-MAD relaxed them, and then, with every mass set to 25 u, melted the middle of the stack at 5000 K, held it at 3200 K for 4.5 ps, cooled it to 1400 K in 9 ps and then to 100 K, and relaxed it. r²SCAN at 500 eV (PAW, Γ point, dipole correction) then relaxed it for up to 12 steps, towards 0.12 eV/Å. Atoms tagged 0 stayed where the potentials put them, and those tagged 2 moved as one body. The undoped stacks' and crystalline oxides' values were calculated beforehand in the DFT code, with the same PAW files. A threshold shift is the vacuum step of a blank, which is the same stack with a layer of HfO₂, less this stack's.", "check_against_measurements": "This method missed its check: for six elements, differences between mean shifts were 0.32 V off, where 0.25 was allowed and predicting no change gives 0.44. That supports a large change's direction, and not its size. The other quantities are unchecked. Measured with Al alone, in other stacks: +40 mV for each 10¹⁴/cm² (Suarez-Segovia et al., IEEE Electron Device Letters), and +0.12 V for 0.56 nm of its oxide (Zheng et al., IEEE Transactions on Electron Devices, 2022).", "limits": "There is no silicon channel, gate metal or fixed charge, and the layer was put at the interface by hand. The potentials have no explicit long-range electrostatics. PET-MAD's energies favour large dipoles more than r²SCAN's do, so it probably exaggerates differences between layers. The slab's free faces can set its gap. The melt's height is fixed by an assumed volume for each oxide, which the added thickness mostly repeats.", "note": "This is one small glass. Its step scatters from glass to glass by 0.6 to 1.2 V, depending on the layer, so only the mean of many is a prediction. A state's shares are as the DFT code divides it among the atoms, and another division would give other shares.", "zero_of_the_shifts": "The blank only adds HfO₂ to HfO₂, which should shift nothing, yet its vacuum step lies 0.26 ± 0.05 V from that of the stack with no layer, for an unknown cause. So the zero of these shifts is unsure by about that much, and those from the blank were mostly more negative than the measured ones. This layer's mean shift is negative from the blank and positive from the stack with no layer, so the calculation doesn't show which way it moves a threshold.", "threshold_shift_of_all_cells_V": {"mean": -0.22, "standard_error": 0.081, "cells": 126, "mean_from_the_stack_with_no_layer": 0.052}, "r2SCAN": {"vacuum_step_hafnia_less_silica_eV": -0.673, "slab_gap_eV": 4.286, "highest_filled_state_shares": {"O": 0.95, "Si": 0.01, "Hf": 0.04, "La": 0.0, "Al": 0.0}, "lowest_empty_state_shares": {"O": 0.52, "Si": 0.14, "Hf": 0.01, "La": 0.31, "Al": 0.02}, "threshold_shift_V": -1.152, "largest_force_left_eV_per_angstrom": 0.081, "dopants": {"Al": {"effective_coordination_number": 3.91, "oxygen_bond_angstrom": 1.765, "share_of_its_oxygens_on_Si": 0.44, "share_of_its_oxygens_on_Hf": 0.38}, "La": {"effective_coordination_number": 4.14, "oxygen_bond_angstrom": 2.328, "share_of_its_oxygens_on_Si": 0.38, "share_of_its_oxygens_on_Hf": 0.5}}, "Si_O_Si_bridges": 42, "oxygens_on_one_Si": 12, "O_O_bonds": 0}, "structure_from_the_learned_potentials": {"cell_angstrom": [10.5, 10.5, 29.0], "elements": "O Si O O O O O O Si Si O O O Si O O O Si O O Si O O O Si Si O Si Si Si Si O O O O O O Si Si O Si O Si O O O O O Si Si O O O Si O O O Si O O Si O Si O O Si Si O O O O O Hf O O O Hf O O O O O O O O O Hf O Hf O O O O O O O Hf O O O O O Hf O Hf O O O Hf O Hf Hf Hf O O O Hf O Hf Hf O O O Hf Hf O Hf O Hf O O Hf O O O Hf O Hf Hf Hf O Hf O O O O O La O La O O Al O Al O Al Al O O Al O O Al", "tags": "11000011000111110101000110110001100010001001010111000100100101010110100021211122221122221212212211122111121222221212111121122122212211111212211111111111111111111111", "positions_angstrom": [[0.977, 3.024, 12.889], [0.812, 1.208, 9.458], [7.84, 9.416, 5.823], [8.157, 5.403, 7.613], [1.144, 0.239, 6.07], [3.814, 4.537, 5.811], [7.011, 8.86, 10.529], [6.608, 0.891, 9.997], [5.002, 1.686, 6.346], [2.759, 5.348, 6.773], [5.724, 2.92, 5.6], [4.456, 9.816, 10.033], [2.551, 8.756, 11.805], [5.054, 8.284, 15.163], [8.736, 4.128, 12.332], [8.64, 6.792, 11.761], [7.448, 3.324, 9.121], [9.354, 5.34, 11.45], [1.737, 1.59, 8.192], [6.016, 1.644, 14.249], [8.158, 5.497, 5.985], [0.932, 2.723, 5.872], [3.029, 6.828, 6.192], [9.084, 5.17, 9.883], [3.133, 10.059, 10.985], [9.995, 9.21, 8.876], [9.645, 8.724, 10.38], [1.256, 3.637, 11.419], [6.322, 9.556, 6.389], [4.019, 7.942, 6.808], [8.679, 4.283, 8.663], [4.968, 5.518, 10.224], [0.487, 5.107, 11.462], [1.177, 5.092, 6.672], [6.14, 9.698, 8.007], [0.122, 8.522, 5.827], [3.633, 0.282, 12.389], [4.744, 5.787, 8.67], [5.435, 4.437, 6.054], [9.903, 0.354, 8.925], [2.98, 9.477, 13.263], [5.652, 0.36, 5.729], [0.051, 3.935, 6.45], [1.846, 9.895, 14.297], [9.838, 3.474, 7.845], [5.205, 2.977, 10.456], [8.956, 8.503, 7.863], [1.849, 0.264, 10.295], [5.785, 2.555, 15.555], [6.156, 2.339, 9.289], [4.578, 7.365, 8.244], [5.369, 8.294, 5.976], [9.338, 4.465, 5.496], [8.394, 8.357, 11.37], [8.583, 6.984, 5.585], [2.973, 9.179, 6.717], [0.546, 2.56, 10.341], [1.333, 9.26, 6.674], [5.412, 1.902, 7.891], [2.806, 3.88, 11.004], [9.041, 8.372, 6.241], [5.149, 6.555, 15.248], [1.845, 1.586, 6.573], [8.31, 9.201, 12.79], [5.596, 4.886, 7.617], [4.387, 4.253, 11.129], [6.042, 9.856, 9.626], [3.397, 1.702, 6.163], [7.074, 2.454, 16.542], [3.217, 5.222, 8.356], [0.969, 8.95, 8.231], [6.674, 5.241, 5.356], [6.498, 7.711, 23.218], [9.528, 0.826, 17.834], [10.455, 5.973, 23.591], [3.416, 4.281, 18.016], [8.365, 9.421, 17.884], [7.049, 0.336, 18.591], [2.396, 9.469, 23.639], [5.201, 9.46, 23.588], [2.715, 4.213, 21.815], [10.496, 4.224, 21.628], [4.44, 9.405, 19.833], [6.503, 2.716, 19.418], [2.397, 5.963, 23.632], [7.971, 0.714, 21.827], [6.497, 0.712, 23.215], [7.643, 9.465, 23.644], [0.004, 4.162, 19.555], [0.002, 0.716, 21.631], [3.944, 7.393, 18.095], [10.447, 2.476, 23.582], [2.721, 0.714, 21.823], [9.435, 9.504, 19.767], [5.252, 7.706, 21.63], [7.974, 7.718, 21.834], [3.093, 9.365, 18.006], [0.803, 5.588, 16.546], [6.9, 7.987, 18.341], [5.244, 4.21, 21.622], [2.391, 2.468, 23.633], [4.041, 0.719, 18.116], [5.353, 0.916, 19.549], [1.279, 2.619, 19.068], [2.838, 2.313, 17.544], [0.004, 7.73, 21.639], [2.843, 4.99, 14.916], [7.968, 4.22, 21.821], [3.835, 5.963, 22.105], [7.638, 2.465, 23.633], [9.086, 5.968, 22.118], [1.247, 4.217, 23.211], [2.424, 6.068, 17.749], [5.25, 0.707, 21.627], [5.799, 4.174, 15.052], [5.2, 5.956, 23.583], [5.324, 7.485, 19.546], [9.177, 1.726, 13.875], [0.32, 7.826, 19.447], [7.971, 6.081, 18.479], [5.196, 2.464, 23.58], [1.54, 9.532, 19.729], [6.081, 5.13, 17.754], [1.253, 7.718, 23.221], [1.248, 0.717, 23.216], [4.025, 5.923, 20.062], [3.837, 9.464, 22.11], [7.643, 5.962, 23.642], [9.081, 2.469, 22.108], [4.272, 9.081, 16.324], [10.453, 9.476, 23.602], [3.832, 2.464, 22.104], [4.068, 2.518, 19.976], [6.608, 8.622, 14.931], [6.603, 5.9, 19.972], [8.057, 2.272, 18.245], [8.977, 4.166, 18.218], [6.493, 4.213, 23.21], [0.399, 0.708, 19.378], [9.09, 9.469, 22.122], [2.722, 7.716, 21.826], [5.111, 4.313, 19.427], [9.381, 2.364, 20.007], [9.365, 6.0, 20.025], [1.274, 5.844, 19.342], [4.348, 2.386, 16.215], [1.487, 2.694, 16.074], [0.319, 0.576, 15.471], [4.176, 8.527, 13.818], [7.361, 1.049, 12.755], [8.059, 5.872, 16.319], [9.393, 7.604, 18.004], [1.337, 4.288, 15.35], [1.54, 7.969, 17.768], [8.334, 8.562, 14.579], [1.645, 0.425, 17.557], [9.812, 3.299, 13.455], [9.715, 5.967, 15.612], [9.513, 7.326, 14.608], [4.711, 4.647, 12.633], [6.373, 5.488, 16.087], [8.843, 9.664, 15.912], [10.153, 4.446, 14.729], [4.41, 5.087, 14.274]]}, "structure_after_r2SCAN": {"cell_angstrom": [10.5, 10.5, 29.0], "elements": "O Si O O O O O O Si Si O O O Si O O O Si O O Si O O O Si Si O Si Si Si Si O O O O O O Si Si O Si O Si O O O O O Si Si O O O Si O O O Si O O Si O Si O O Si Si O O O O O Hf O O O Hf O O O O O O O O O Hf O Hf O O O O O O O Hf O O O O O Hf O Hf O O O Hf O Hf Hf Hf O O O Hf O Hf Hf O O O Hf Hf O Hf O Hf O O Hf O O O Hf O Hf Hf Hf O Hf O O O O O La O La O O Al O Al O Al Al O O Al O O Al", "tags": "11000011000111110101000110110001100010001001010111000100100101010110100021211122221122221212212211122111121222221212111121122122212211111212211111111111111111111111", "positions_angstrom": [[1.158, 3.003, 12.824], [0.831, 1.192, 9.462], [7.84, 9.416, 5.823], [8.157, 5.403, 7.613], [1.144, 0.239, 6.07], [3.814, 4.537, 5.811], [7.052, 8.869, 10.515], [6.659, 0.881, 9.954], [5.002, 1.686, 6.346], [2.759, 5.348, 6.773], [5.724, 2.92, 5.6], [4.486, 9.84, 9.984], [2.627, 8.571, 11.601], [5.202, 7.995, 14.939], [8.833, 3.987, 12.257], [8.58, 6.678, 11.673], [7.448, 3.324, 9.121], [9.399, 5.264, 11.438], [1.737, 1.59, 8.192], [6.203, 1.46, 14.004], [8.158, 5.497, 5.985], [0.932, 2.723, 5.872], [3.029, 6.828, 6.192], [9.181, 5.132, 9.859], [3.15, 9.976, 10.938], [9.995, 9.21, 8.876], [9.687, 8.646, 10.35], [1.313, 3.636, 11.349], [6.322, 9.556, 6.389], [4.019, 7.942, 6.808], [8.679, 4.283, 8.663], [4.996, 5.496, 10.214], [0.538, 5.096, 11.464], [1.177, 5.092, 6.672], [6.14, 9.698, 8.007], [0.122, 8.522, 5.827], [3.645, 0.058, 12.396], [4.744, 5.787, 8.67], [5.435, 4.437, 6.054], [9.903, 0.354, 8.925], [3.068, 9.136, 13.127], [5.652, 0.36, 5.729], [0.051, 3.935, 6.45], [1.918, 9.43, 14.175], [9.838, 3.474, 7.845], [5.2, 2.94, 10.417], [8.956, 8.503, 7.863], [1.868, 0.247, 10.3], [5.986, 2.299, 15.359], [6.168, 2.327, 9.275], [4.578, 7.365, 8.244], [5.369, 8.294, 5.976], [9.338, 4.465, 5.496], [8.43, 8.249, 11.306], [8.583, 6.984, 5.585], [2.973, 9.179, 6.717], [0.534, 2.54, 10.335], [1.333, 9.26, 6.674], [5.412, 1.902, 7.891], [2.816, 3.874, 10.823], [9.041, 8.372, 6.241], [5.286, 6.291, 15.122], [1.845, 1.586, 6.573], [8.468, 9.056, 12.72], [5.596, 4.886, 7.617], [4.383, 4.213, 11.07], [6.067, 9.853, 9.612], [3.397, 1.702, 6.163], [7.287, 2.178, 16.322], [3.217, 5.222, 8.356], [0.969, 8.95, 8.231], [6.674, 5.241, 5.356], [6.785, 7.341, 22.979], [9.762, 0.474, 17.614], [10.742, 5.602, 23.353], [3.633, 3.921, 17.834], [8.599, 9.058, 17.715], [7.289, -0.009, 18.362], [2.684, 9.098, 23.4], [5.488, 9.09, 23.349], [3.002, 3.843, 21.576], [10.783, 3.854, 21.389], [4.699, 9.034, 19.596], [6.735, 2.354, 19.172], [2.684, 5.592, 23.394], [8.258, 0.344, 21.588], [6.784, 0.341, 22.976], [7.93, 9.095, 23.406], [0.287, 3.817, 19.312], [0.289, 0.345, 21.392], [4.179, 7.035, 17.847], [10.734, 2.106, 23.343], [3.008, 0.343, 21.585], [9.697, 9.138, 19.542], [5.539, 7.335, 21.391], [8.261, 7.348, 21.595], [3.318, 9.005, 17.808], [0.871, 5.294, 16.401], [7.15, 7.638, 18.133], [5.531, 3.84, 21.383], [2.678, 2.097, 23.395], [4.267, 0.365, 17.896], [5.595, 0.547, 19.313], [1.529, 2.242, 18.881], [3.067, 1.968, 17.36], [0.291, 7.359, 21.4], [2.987, 4.798, 15.122], [8.255, 3.849, 21.583], [4.122, 5.592, 21.866], [7.925, 2.094, 23.394], [9.373, 5.598, 21.879], [1.534, 3.847, 22.972], [2.686, 5.71, 17.355], [5.537, 0.337, 21.388], [5.928, 3.926, 14.899], [5.487, 5.586, 23.345], [5.566, 7.109, 19.305], [9.418, 1.48, 13.631], [0.602, 7.408, 19.185], [8.219, 5.72, 18.292], [5.483, 2.093, 23.342], [1.796, 9.145, 19.488], [6.262, 4.832, 17.574], [1.54, 7.348, 22.983], [1.535, 0.347, 22.977], [4.295, 5.564, 19.841], [4.124, 9.094, 21.871], [7.93, 5.591, 23.404], [9.368, 2.098, 21.869], [4.442, 8.806, 16.086], [10.74, 9.106, 23.364], [4.118, 2.094, 21.865], [4.312, 2.146, 19.743], [6.749, 8.312, 14.679], [6.88, 5.55, 19.778], [8.296, 1.93, 18.027], [9.218, 3.814, 17.998], [6.78, 3.842, 22.971], [0.639, 0.334, 19.164], [9.377, 9.098, 21.883], [3.009, 7.346, 21.588], [5.337, 3.944, 19.215], [9.628, 1.998, 19.767], [9.659, 5.643, 19.791], [1.553, 5.459, 19.016], [4.552, 2.064, 16.001], [1.656, 2.391, 15.918], [0.492, 0.255, 15.328], [4.29, 8.171, 13.595], [7.584, 0.834, 12.556], [8.211, 5.596, 16.144], [9.645, 7.238, 17.769], [1.417, 3.986, 15.248], [1.791, 7.605, 17.497], [8.479, 8.266, 14.414], [1.865, 0.077, 17.34], [9.938, 3.102, 13.323], [9.85, 5.714, 15.464], [9.615, 6.985, 14.35], [4.606, 4.533, 12.601], [6.54, 5.231, 15.925], [9.021, 9.322, 15.736], [10.232, 4.148, 14.654], [4.49, 4.857, 14.274]]}, "run_times": ["melt and quench of 2 cells with the learned potential PET-MAD, 64 runs (164 atoms): 3,128 to 5,920 s each on 4 vCPUs (AMD EPYC).", "r²SCAN relaxation, 128 runs (164 atoms): 128 to 1,549 s each on 16 vCPUs (AMD EPYC, Intel Xeon).", "HSE06 single point, 4 runs (164 atoms): 584 to 747 s each on 16 vCPUs (Intel Xeon)."]}